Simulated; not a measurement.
{"formula": "ZrTiNb", "space_group": "C2/m", "property": "orbital make-up of the electronic states", "method": {"name": "r²SCAN, with Löwdin's projections of the states", "program": "our DFT code", "known_error": "In our tests on 61 crystals, our DFT code and VASP agreed within 0.05 eV on a centre and 1 point on a share nine times in ten, but another choice of orbitals often changes a share by 10 to 60% of itself, and typically moves a centre by 0.1 eV, or by 0.3 for an early metal's d and 0.7 for a metal's p."}, "notes": ["Our DFT code projects the states on free atoms' orbitals, made orthogonal by Löwdin's method, and our own script averages over energy, so counts and shares are approximate.", "A shell's centre is the mean energy of the middle 80% of its filled states, over all its element's atoms, and its marks are the means around their 10% and 90% points. Its count includes its share of the bonds, so a formally empty shell has one too.", "Energies are from the Fermi level, and states are counted down to −17 eV. A shell may have gaps between its marks, so its centre is a mean and needn't be a level. Weight in a distant band can pull a mark far out, and the centre too.", "Densities of states are of both spins, and are converged to about 5%, except beside narrow peaks and in dips. Those at the Fermi level are averaged over about 0.1 eV, so beside a steep edge they take in its tail.", "The rest of the states lies in shells that aren't named, such as most elements' outer s, or in no orbital, as between the atoms. Most metals' empty p shells aren't projected on, so their neighbours' counts and shares take in part of that weight."], "structure": {"cell": {"a": 10.444, "b": 3.365, "c": 7.019, "beta": 107.89}, "sites": [["Zr", "4i", 0.1659, 0, 0.1062], ["Ti", "4i", 0.1455, 0, 0.5407], ["Nb", "4i", 0.4734, 0, 0.2511]], "relaxed_in": "r²SCAN", "starting_structure": "a calculated one from the Alexandria database"}, "values": {"filled_shells": {"Zr 4d": {"electrons_per_atom": 3.1, "centre_eV": -1.55, "lower_mark_eV": -2.9, "upper_mark_eV": -0.3}, "Ti 3d": {"electrons_per_atom": 2.8, "centre_eV": -1.25, "lower_mark_eV": -2.6, "upper_mark_eV": -0.2}, "Nb 4d": {"electrons_per_atom": 4.4, "centre_eV": -1.5, "lower_mark_eV": -2.9, "upper_mark_eV": -0.4}}, "states_at_the_fermi_level_per_eV_per_atom": 1.13, "mean_states_per_eV_per_atom_in_ranges_from_the_fermi_level": {"−1.5 to 0 eV": 1.37, "−0.3 to 0 eV": 1.21, "0 to 0.3 eV": 1.15, "0 to 1.5 eV": 1.11}, "shares_at_the_fermi_level_percent": {"Ti 3d": 32, "Zr 4d": 28, "Nb 4d": 27, "the rest": 13}, "states_at_the_fermi_level_per_eV_per_atom_of_its_element": {"Zr 4d": 0.96, "Ti 3d": 1.09, "Nb 4d": 0.91}}, "ground_state": {"method": "r²SCAN", "program": "our DFT code", "energy_above_hull_meV_per_atom": 90, "magnetic_order": "none"}, "notes_on_the_results": {"notes": ["Within 1.5 eV of the Fermi level the density of states, per eV and atom and averaged over about 0.1 eV, is highest (1.74) at −0.85 eV. It stays above half of that from −1.48 to +1.18 eV. Within 1.5 eV of the Fermi level it is lowest (0.84) at +1.25 eV."]}, "run_times": {"this_property": ["Our DFT code, r²SCAN single point with density of states (6 atoms, 726 k-points, 4,410-point k-mesh for the density of states): 36 s on 16 vCPUs (AMD EPYC)."]}}